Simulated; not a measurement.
{"formula": "Ba2Pd12As7", "space_group": "P-3", "property": "electric field gradients and quadrupole couplings", "method": {"name": "r²SCAN", "program": "dft", "known_error": "In our tests on 74 crystals, 83 quadrupole couplings of various elements lay typically 10% from the measured ones, and within 25% four times in five, though small ones can be far off."}, "notes": ["The gradients are for atoms at rest. Vzz is the tensor's principal value of largest size. A coupling is the size of eQVzz/h, for the isotope's tabulated quadrupole moment Q (Stone, IAEA, INDC(NDS)-0833, 2021). A site's number counts its element's sites in the structure's order."], "caution": "Some of these results are doubtful; see the notes after them.", "structure": {"cell": {"a": 10.155, "c": 4.237}, "sites": [["Ba", "2d", "1/3", "2/3", 0.254], ["Pd", "6g", 0.0533, 0.4315, 0.7502], ["Pd", "6g", 0.1115, 0.2469, 0.2782], ["As", "1a", 0, 0, 0], ["As", "6g", 0.1037, 0.704, 0.7546]], "relaxed_in": "r²SCAN", "starting_structure": "a calculated one from the Alexandria database"}, "values": {"sites": {"Ba": {"Vzz_1e21_V_per_m2": 2.21, "asymmetry": 0.0, "isotope": "137Ba", "quadrupole_coupling_size_MHz": 12.6, "highest_NQR_line_MHz": 6.31}, "Pd1": {"Vzz_1e21_V_per_m2": null}, "Pd2": {"Vzz_1e21_V_per_m2": null}, "As1": {"Vzz_1e21_V_per_m2": 6.21, "asymmetry": 0.0, "Vzz_axis": "along c", "isotope": "75As", "quadrupole_coupling_size_MHz": 46.7, "highest_NQR_line_MHz": 23.4}, "As2": {"Vzz_1e21_V_per_m2": -6.72, "asymmetry": 0.71, "Vzz_axis": "at 15° to its shortest bond (to Pd)", "isotope": "75As", "quadrupole_coupling_size_MHz": 50.6, "highest_NQR_line_MHz": 27.3}}}, "ground_state": {"method": "r²SCAN", "program": "dft", "energy_above_hull_meV_per_atom": 35, "magnetic_order": "none"}, "notes_on_the_results": {"notes": ["In 10²¹ V/m², Vzz comes out as +1.75 (asymmetry 0.73) at Pd1 and +3.32 (asymmetry 0.15) at Pd2. That isn't given as a value, since it's what is left of large parts that cancel, on which our codes have disagreed.", "By Löwdin's projections, As1's p orbital along the axis of Vzz holds 1.09 electrons, and the two across it 1.14 each on average; As2's p orbital along the axis of Vzz holds 1.24 electrons, and the two across it 1.18 each on average. These counts move charge from anions to cations, so they compare only between sites with like neighbours, and to about 0.03 electron. In our tests an imbalance of under 0.2 electron followed the gradient poorly.", "At Ba, a coarser mesh of k-points may change the gradient by up to a quarter, or by 0.04 × 10²¹ V/m² where it is small."]}, "run_times": {"this_property": ["r²SCAN single point with electric field gradients, 2 runs (21 atoms): 30 s (300 k-points) and 69 s (648 k-points) on 16 vCPUs (Intel Xeon).", "r²SCAN single point (21 atoms, 300 k-points): 34 s on 16 vCPUs (AMD EPYC).", "Together these used 35 vCPU-minutes."]}}